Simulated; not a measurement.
{"formula": "Cu5O4(PO4)2", "space_group": "P-1", "property": "surface energy and band edges", "of": {"face": "(1 0 0)", "termination": "O (out of 3 O), with O at 0.25 Å, half a plane of P at 0.97 Å, 2 O (out of 3 O) at 1.89 Å and O at 2.48 Å beneath it as cut"}, "method": {"name": "r²SCAN on a slab", "program": "dft", "known_error": "Magnets with a gap are untested, and on ten faces of other crystals ionisation energies were on average 0.8 eV too low in r²SCAN and 0.4 eV off in HSE06, and up to 1.7 and 1.1 too low."}, "notes": ["The slab was started in the crystal's magnetic order, and no other was tried at the face.", "The band edges are the crystal's own, and leave out the face's states in the gap.", "The moments are sizes, for each element's outermost atoms, however deep those lie. Each is within a sphere whose radius is about 0.4 of its atom's shortest bond, so a change in that bond at the face changes the value by that alone.", "The cut isn't flat, but goes round some atoms.", "The cut breaks 8.7 Cu–O (1.83 to 1.94 Å) bonds per nm², besides 8.7 Cu–O (2.57 to 2.58 Å) contacts, for the two new faces together.", "The slab's atoms weren't shaken in DFT, so any distortion that orders the orbitals at the face may have been missed. In our tests with a U on six faces whose ions have a choice of orbitals, shaking lowered two surface energies, by 12 and 23%.", "The slab is bare and stoichiometric. A learned potential (PET-OMat) chose its cut and starting positions, from which r²SCAN relaxed it, with its middle held. A reconstruction may have been missed.", "The remaining notes are on the crystal's structure and ground state.", "r²SCAN can choose the wrong magnetic order, or give one to a crystal that really has none."], "caution": "Some of these results are doubtful; see the notes after them.", "values": {"surface_energy_J_per_m2": 0.68, "ionisation_energy_eV": 8.84, "electron_affinity_eV": 8.39, "gap_at_face_eV": 0.17, "filled_surface_states_above_valence_top_eV": 0.12, "empty_surface_states_below_conduction_bottom_eV": 0.15, "tensile_surface_stress_averaged_over_directions_N_per_m": 0.5, "outer_atoms_move_out_from_slab_middle_A": {"O": 0.46}, "moment_within_spheres_of_topmost_atoms_μB": {"Cu": 0.01}, "their_moment_within_spheres_in_the_crystal_μB": {"Cu": 0.0}}, "structure": {"cell": {"a": 4.507, "b": 5.835, "c": 8.142, "alpha": 75.48, "beta": 85.38, "gamma": 85.49}, "sites": [["Cu", "1a", 0, 0, 0], ["Cu", "1b", 0, 0, 0.5], ["Cu", "1c", 0, 0.5, 0], ["Cu", "2i", 0.0575, 0.5439, 0.3287], ["P", "2i", 0.4948, 0.1676, 0.2329], ["O", "2i", 0.1193, 0.2843, 0.8652], ["O", "2i", 0.1569, 0.3173, 0.5198], ["O", "2i", 0.3007, 0.41, 0.1778], ["O", "2i", 0.2761, 0.9737, 0.3005], ["O", "2i", 0.289, 0.7978, 0.6429], ["O", "2i", 0.3436, 0.8475, 0.9374]], "relaxed_in": "r²SCAN", "starting_structure": "a calculated one from the Alexandria database", "slab": {"atoms": 190, "thickness_A": 22.4, "surface_cell": {"a": 8.75, "b": 11.14, "gamma": 109.3}}}, "ground_state": {"method": "r²SCAN", "program": "dft", "energy_above_hull_meV_per_atom": 92, "magnetic_order": "antiferromagnetic"}, "notes_on_the_results": {"notes": ["Relaxing moves O atoms by up to 1.4 Å, so the values are of a face that has rearranged, and may no longer end as it was cut.", "A calculation of the band edges in HSE06 failed.", "The remaining notes are on the crystal's structure and ground state.", "Without a U, the gap in r²SCAN of a compound with moments on an open d shell can be several times too narrow."]}, "run_times": {"this_property": ["The learned potential PET-OMat, first guess at the structure, which DFT may not use (38 atoms): 12 s on 4 vCPUs (AMD EPYC).", "The learned potential PET-OMat, screening and relaxations of candidate slabs, 6 runs: from 7 s (at most 96 atoms) to 13 min (at most 200 atoms, 9 faces) on 16 vCPUs (AMD EPYC), summing to 34 min.", "r²SCAN relaxation in a fixed cell, 2 runs (6 k-points, spin-polarised, cell with vacuum, 7 steps): 35 min (114 atoms) and 7.6 h (152 atoms) on 16 vCPUs (AMD EPYC).", "r²SCAN relaxation in a fixed cell, 6 runs (spin-polarised, cell with vacuum): from 62 min (114 atoms, 20 k-points, 6 steps) to 13 h (228 atoms, 15 k-points, 12 steps) on 32 vCPUs, summing to 24 h.", "r²SCAN single point, 8 runs (spin-polarised): from 2.8 min (38 atoms, 560 k-points) to 6.0 h (228 atoms, 28 k-points, cell with vacuum) on 32 vCPUs, summing to 10 h.", "r²SCAN single point, 2 runs (spin-polarised): 68 s (38 atoms, 126 k-points) and 6.0 min (114 atoms, 6 k-points, cell with vacuum) on 16 vCPUs (AMD EPYC).", "r²SCAN single point with band energies, 2 runs (spin-polarised, cell with vacuum): 76 min (304 atoms, 9 k-points, bands at 14 k-points) and 2.0 h (190 atoms, 35 k-points, bands at 17 k-points) on 32 vCPUs.", "r²SCAN single point with band energies, 2 runs (38 atoms, bands at 1 k-point, spin-polarised): 29 s (24 k-points) and 79 s (63 k-points) on 16 vCPUs.", "HSE06 single point with band energies (38 atoms, 24 k-points, bands at 8 k-points, spin-polarised): 18 min on 32 vCPUs (Intel Xeon).", "HSE06 single point, with its SCF unconverged, 2 runs (114 atoms, 6 k-points, spin-polarised, cell with vacuum): 30 min to 3.3 h each on 32 vCPUs.", "r²SCAN single point with band energies, out of memory (228 atoms, 28 k-points, bands at 17 k-points, spin-polarised, cell with vacuum): 2.3 min on 16 vCPUs (AMD EPYC).", "Together these used 1463 vCPU-hours.", "These runs were for 3 cuts of its faces together."]}}